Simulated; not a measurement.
{"formula": "Mg3ZnIn", "space_group": "C2/m", "property": "orbital make-up of the electronic states", "method": {"name": "r²SCAN, with Löwdin's projections of the states", "program": "our DFT code", "known_error": "In our tests on 61 crystals, our DFT code and VASP agreed within 0.05 eV on a centre and 1 point on a share nine times in ten, but another choice of orbitals often changes a share by 10 to 60% of itself, and typically moves a centre by 0.1 eV, or by 0.3 for an early metal's d and 0.7 for a metal's p."}, "notes": ["Our DFT code projects the states on free atoms' orbitals, made orthogonal by Löwdin's method, and our own script averages over energy, so counts and shares are approximate.", "A shell's centre is the mean energy of the middle 80% of its filled states, over all its element's atoms, and its marks are the means around their 10% and 90% points. Its count includes its share of the bonds, so a formally empty shell has one too.", "In our tests against measurement (in arXiv:1505.05245 and arXiv:2007.11150), r²SCAN put the d states of Zn and Cd 1.6 to 3.2 eV too high.", "Energies are from the Fermi level, and states are counted down to −17 eV. A shell may have gaps between its marks, so its centre is a mean and needn't be a level. Weight in a distant band can pull a mark far out, and the centre too.", "Densities of states are of both spins, and are converged to about 5%, except beside narrow peaks and in dips. Those at the Fermi level are averaged over about 0.1 eV, so beside a steep edge they take in its tail.", "These states are calculated without spin–orbit coupling, which would split In 5p."], "caution": "Some of these results are doubtful; see the notes after them.", "structure": {"cell": {"a": 10.109, "b": 4.499, "c": 9.13, "beta": 94.45}, "sites": [["Mg", "4i", 0.0378, 0, 0.3382], ["Mg", "4i", 0.2746, 0, 0.7835], ["Mg", "4i", 0.4125, 0, 0.1231], ["Zn", "4i", 0.1209, 0, 0.0562], ["In", "4i", 0.3461, 0, 0.4415]], "relaxed_in": "r²SCAN", "starting_structure": "a calculated one from the Alexandria database"}, "values": {"filled_shells": {"Zn 3d": {"electrons_per_atom": 10.0, "centre_eV": -7.65, "lower_mark_eV": -7.9, "upper_mark_eV": -7.4}, "In 5s": {"electrons_per_atom": 1.5, "centre_eV": -5.38, "lower_mark_eV": -8.3, "upper_mark_eV": -1.3}, "In 5p": {"electrons_per_atom": 3.0, "centre_eV": -2.94, "lower_mark_eV": -6.4, "upper_mark_eV": -0.6}}, "states_at_the_fermi_level_per_eV_per_atom": 0.33, "mean_states_per_eV_per_atom_in_ranges_from_the_fermi_level": {"−1.5 to 0 eV": 0.35, "−0.3 to 0 eV": 0.34, "0 to 0.3 eV": 0.33, "0 to 1.5 eV": 0.38}, "shares_at_the_fermi_level_percent": {"In 5p": 26, "In 5s": 6, "the rest": 68}, "states_at_the_fermi_level_per_eV_per_atom_of_its_element": {"Zn 3d": 0.005, "In 5s": 0.093, "In 5p": 0.43}}, "ground_state": {"method": "r²SCAN", "program": "our DFT code", "energy_above_hull_meV_per_atom": 62, "magnetic_order": "none"}, "notes_on_the_results": {"notes": ["Within 1.5 eV of the Fermi level the density of states, per eV and atom and averaged over about 0.1 eV, is highest (0.41) at +1.00 eV. Within 1.5 eV of the Fermi level it is lowest (0.33) at +0.10 eV.", "The rest of the states lies in shells that aren't named, such as most elements' outer s, or in no orbital, as between the atoms. At the Fermi level it is so large that the named shells are a poor description. Most metals' empty p shells aren't projected on, so their neighbours' counts and shares take in part of that weight."]}, "run_times": {"this_property": ["Our DFT code, r²SCAN single point with density of states (10 atoms, 324 k-points, 2,048-point k-mesh for the density of states): 40 s on 16 vCPUs (AMD EPYC)."]}}